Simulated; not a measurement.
{"series": "Core levels of the products of the adsorption of compounds of In on bare Cu(111)", "what_changes": "the ligands", "about": "These values are gathered from the members' own records, and the series may have further members that aren't given here. A pair of members is compared in the methods that have both. The methods disagree on it if two put it in opposite orders, each by more than any stated margin, and it's otherwise too close to tell if one is within that margin. Signs are counted likewise. A percentage is null where the mean size is within the margin. Agreement between methods doesn't show that they're right.", "quantities": [{"quantity": "In 3d5/2 binding energy from the Fermi level, in eV", "methods_and_checks": ["Plane-wave PAW DFT in VASP 6.6.1, as the difference of total energies with and without a core hole, corrected on a surface for the hole's periodic images. Each functional takes the same structure, which r²SCAN+rVV10 in our DFT code relaxed, mostly from a learned potential's proposal. Each element's binding energies are tied to one measured line, so the functionals' agreement on their size shows little, and it's their changes between members that test them. The runs have a frozen core, and on our test molecules r²SCAN's 2p shifts of Al, Si, P and S were on average 6 to 7% larger than all-electron PySCF's, by up to 0.6 eV, and some metals' were off by as large a share or more. A small shift whose initial- and final-state parts nearly cancel can be off by a larger one. A member with unlike atoms of an element gives the sort that its note names. Unless the quantity names an element, that atom can be of another element from one member to the next, as the one that binds comes first. Outside metals each face has its own zero, its vacuum level, so a change of binding energy between faces includes that of their potentials, and spectra wouldn't show it as it stands. Members can differ in their site and coverage, and their own records have the known errors."], "members": [{"member": "InCl3", "note": "3d5/2 of In in ClIn, bonded to Cl, and to 3 Cu of the surface; its sort is unchecked against measurements", "r²SCAN": 444.31, "RPBE": 444.32, "PBEsol": 444.3}, {"member": "InI3", "note": "3d5/2 of In, bonded to 3 Cu of the surface; its sort is unchecked against measurements", "r²SCAN": 444.12, "RPBE": 444.13, "PBEsol": 444.13}, {"member": "InMe3", "note": "3d5/2 of In in CH3In, bonded to C, and to 3 Cu of the surface; its sort is unchecked against measurements", "r²SCAN": 444.07, "RPBE": 444.12, "PBEsol": 444.13}, {"member": "InMe2(dmp)", "note": "3d5/2 of In in C6H15InN, bonded to 2 C, and to 3 Cu of the surface; its sort is unchecked against measurements", "r²SCAN": 443.7, "RPBE": 443.71, "PBEsol": 443.73}], "agreement": {"margin": 0.1, "all methods": {"on_each_member's_sign": {"agree": 4, "disagree": 0}, "on_each_pair's_order": {"agree": 5, "disagree": 0, "too_close_to_tell": 1}}, "RPBE against r²SCAN": {"on_each_member's_sign": {"agree": 4, "disagree": 0}, "on_each_pair's_order": {"agree": 5, "disagree": 0, "too_close_to_tell": 1}, "mean_difference": 0.02, "mean_absolute_difference_as_percent_of_the_mean_size": 0.0, "mean_absolute_difference_in_changes_between_members_as_percent_of_their_mean_size": 6.4}, "PBEsol against r²SCAN": {"on_each_member's_sign": {"agree": 4, "disagree": 0}, "on_each_pair's_order": {"agree": 5, "disagree": 0, "too_close_to_tell": 1}, "mean_difference": 0.0225, "mean_absolute_difference_as_percent_of_the_mean_size": 0.0, "mean_absolute_difference_in_changes_between_members_as_percent_of_their_mean_size": 12.2}}}, {"quantity": "shift of the named atom's line from the free molecule's, in eV", "methods_and_checks": ["Plane-wave PAW DFT in VASP 6.6.1, as the difference of total energies with and without a core hole, corrected on a surface for the hole's periodic images. Each functional takes the same structure, which r²SCAN+rVV10 in our DFT code relaxed, mostly from a learned potential's proposal. Each element's binding energies are tied to one measured line, so the functionals' agreement on their size shows little, and it's their changes between members that test them. The runs have a frozen core, and on our test molecules r²SCAN's 2p shifts of Al, Si, P and S were on average 6 to 7% larger than all-electron PySCF's, by up to 0.6 eV, and some metals' were off by as large a share or more. A small shift whose initial- and final-state parts nearly cancel can be off by a larger one. A member with unlike atoms of an element gives the sort that its note names. Unless the quantity names an element, that atom can be of another element from one member to the next, as the one that binds comes first. Outside metals each face has its own zero, its vacuum level, so a change of binding energy between faces includes that of their potentials, and spectra wouldn't show it as it stands. Members can differ in their site and coverage, and their own records have the known errors."], "members": [{"member": "InCl3", "note": "3d5/2 of In in ClIn, bonded to Cl, and to 3 Cu of the surface; counted from free InCl3's In bonded to 3 Cl; its sort is unchecked against measurements", "r²SCAN": -4.14, "RPBE": -4.13, "PBEsol": -3.93}, {"member": "InI3", "note": "3d5/2 of In, bonded to 3 Cu of the surface; counted from free InI3's In bonded to 3 I; its sort is unchecked against measurements", "r²SCAN": -3.45, "RPBE": -3.42, "PBEsol": -3.23}, {"member": "InMe3", "note": "3d5/2 of In in CH3In, bonded to C, and to 3 Cu of the surface; counted from free InMe3's In bonded to 3 C; its sort is unchecked against measurements", "r²SCAN": -1.57, "RPBE": -1.67, "PBEsol": -1.46}, {"member": "InMe2(dmp)", "note": "3d5/2 of In in C6H15InN, bonded to 2 C, and to 3 Cu of the surface; counted from free InMe2(dmp)'s In bonded to 3 C and N; its sort is unchecked against measurements", "r²SCAN": -0.61, "RPBE": -0.76, "PBEsol": -0.51}], "agreement": {"margin": 0.1, "all methods": {"on_each_member's_sign": {"agree": 4, "disagree": 0}, "on_each_pair's_order": {"agree": 6, "disagree": 0}}, "RPBE against r²SCAN": {"on_each_member's_sign": {"agree": 4, "disagree": 0}, "on_each_pair's_order": {"agree": 6, "disagree": 0}, "mean_difference": -0.0525, "mean_absolute_difference_as_percent_of_the_mean_size": 3.0, "mean_absolute_difference_in_changes_between_members_as_percent_of_their_mean_size": 5.2}, "PBEsol against r²SCAN": {"on_each_member's_sign": {"agree": 4, "disagree": 0}, "on_each_pair's_order": {"agree": 6, "disagree": 0}, "mean_difference": 0.16, "mean_absolute_difference_as_percent_of_the_mean_size": 6.6, "mean_absolute_difference_in_changes_between_members_as_percent_of_their_mean_size": 3.7}}}, {"quantity": "shift from the substrate's own line, of a surface atom that the species has changed, in eV", "methods_and_checks": ["Plane-wave PAW DFT in VASP 6.6.1, as the difference of total energies with and without a core hole, corrected on a surface for the hole's periodic images. Each functional takes the same structure, which r²SCAN+rVV10 in our DFT code relaxed, mostly from a learned potential's proposal. Each element's binding energies are tied to one measured line, so the functionals' agreement on their size shows little, and it's their changes between members that test them. The runs have a frozen core, and on our test molecules r²SCAN's 2p shifts of Al, Si, P and S were on average 6 to 7% larger than all-electron PySCF's, by up to 0.6 eV, and some metals' were off by as large a share or more. A small shift whose initial- and final-state parts nearly cancel can be off by a larger one. A member with unlike atoms of an element gives the sort that its note names. Unless the quantity names an element, that atom can be of another element from one member to the next, as the one that binds comes first. Outside metals each face has its own zero, its vacuum level, so a change of binding energy between faces includes that of their potentials, and spectra wouldn't show it as it stands. Members can differ in their site and coverage, and their own records have the known errors."], "members": [{"member": "InCl3", "note": "2p3/2 of surface Cu bonded to 9 Cu, and to Cl of the species; its sort is unchecked against measurements", "r²SCAN": -0.25, "RPBE": -0.25, "PBEsol": -0.24}, {"member": "InI3", "note": "2p3/2 of surface Cu bonded to 9 Cu, and to I of the species; its sort is unchecked against measurements", "r²SCAN": -0.11, "RPBE": -0.11, "PBEsol": -0.12}, {"member": "InMe3", "note": "2p3/2 of surface Cu bonded to 9 Cu, and to C of the species; its sort is unchecked against measurements", "r²SCAN": -0.18, "RPBE": -0.17, "PBEsol": -0.17}, {"member": "InMe2(dmp)", "note": "2p3/2 of surface Cu bonded to 9 Cu, and to C of the species; its sort is unchecked against measurements", "r²SCAN": -0.16, "RPBE": -0.15, "PBEsol": -0.15}], "agreement": {"margin": 0.1, "all methods": {"on_each_member's_sign": {"agree": 4, "disagree": 0}, "on_each_pair's_order": {"agree": 1, "disagree": 0, "too_close_to_tell": 5}}, "RPBE against r²SCAN": {"on_each_member's_sign": {"agree": 4, "disagree": 0}, "on_each_pair's_order": {"agree": 1, "disagree": 0, "too_close_to_tell": 5}, "mean_difference": 0.005, "mean_absolute_difference_as_percent_of_the_mean_size": 2.9, "mean_absolute_difference_in_changes_between_members_as_percent_of_their_mean_size": null}, "PBEsol against r²SCAN": {"on_each_member's_sign": {"agree": 4, "disagree": 0}, "on_each_pair's_order": {"agree": 1, "disagree": 0, "too_close_to_tell": 5}, "mean_difference": 0.005, "mean_absolute_difference_as_percent_of_the_mean_size": 5.7, "mean_absolute_difference_in_changes_between_members_as_percent_of_their_mean_size": null}}}, {"quantity": "C 1s binding energy from the Fermi level, in eV", "methods_and_checks": ["Plane-wave PAW DFT in VASP 6.6.1, as the difference of total energies with and without a core hole, corrected on a surface for the hole's periodic images. Each functional takes the same structure, which r²SCAN+rVV10 in our DFT code relaxed, mostly from a learned potential's proposal. Each element's binding energies are tied to one measured line, so the functionals' agreement on their size shows little, and it's their changes between members that test them. The runs have a frozen core, and on our test molecules r²SCAN's 2p shifts of Al, Si, P and S were on average 6 to 7% larger than all-electron PySCF's, by up to 0.6 eV, and some metals' were off by as large a share or more. A small shift whose initial- and final-state parts nearly cancel can be off by a larger one. A member with unlike atoms of an element gives the sort that its note names. Unless the quantity names an element, that atom can be of another element from one member to the next, as the one that binds comes first. Outside metals each face has its own zero, its vacuum level, so a change of binding energy between faces includes that of their potentials, and spectra wouldn't show it as it stands. Members can differ in their site and coverage, and their own records have the known errors."], "members": [{"member": "InMe3", "note": "1s of C in CH3, bonded to 3 H, and to 3 Cu of the surface; its sort is unchecked against measurements", "r²SCAN": 283.72, "RPBE": 283.82, "PBEsol": 283.85}, {"member": "InMe2(dmp)", "note": "1s of C in CH3, bonded to 3 H, and to 3 Cu of the surface; its sort is unchecked against measurements", "r²SCAN": 283.72, "RPBE": 283.81, "PBEsol": 283.85}], "agreement": {"margin": 0.1, "all methods": {"on_each_member's_sign": {"agree": 2, "disagree": 0}, "on_each_pair's_order": {"agree": 0, "disagree": 0, "too_close_to_tell": 1}}, "RPBE against r²SCAN": {"on_each_member's_sign": {"agree": 2, "disagree": 0}, "on_each_pair's_order": {"agree": 0, "disagree": 0, "too_close_to_tell": 1}, "mean_difference": 0.095, "mean_absolute_difference_as_percent_of_the_mean_size": 0.0, "mean_absolute_difference_in_changes_between_members_as_percent_of_their_mean_size": null}, "PBEsol against r²SCAN": {"on_each_member's_sign": {"agree": 2, "disagree": 0}, "on_each_pair's_order": {"agree": 0, "disagree": 0, "too_close_to_tell": 1}, "mean_difference": 0.13, "mean_absolute_difference_as_percent_of_the_mean_size": 0.0, "mean_absolute_difference_in_changes_between_members_as_percent_of_their_mean_size": null}}}]}